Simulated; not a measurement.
{"formula": "CoNb2O6", "space_group": "Pbcn", "property": "relaxed structure and ground state", "method": {"name": "PBE+U (U = 3.32 eV on Co)", "program": "dft", "in_general": "The crystal is relaxed with density functional theory in a plane-wave PAW code, using PBE+U, with spin. That is PBE, a GGA functional, with Dudarev's U of 2.4 eV on V, 2.8 eV on Cr, 3.9 eV on Mn, 3.5 eV on Fe, 3.32 eV on Co, 6.2 eV on Ni, 4.38 eV on Mo and 6.2 eV on W. DFT starts from a learned potential's guess (PET-MAD or PET-OMat) where that lies near the starting structure, and from the starting structure too where the guess goes far. A few collinear magnetic orders are tried wherever a moment survives, and the relaxation keeps the starting symmetry unless such an order, or an order of the orbitals, lowers it. All this is at 0 K, for perfectly ordered crystals, without zero-point energy, spin–orbit coupling or long-range dispersion forces. Each U acts on the metal's d orbitals, made orthogonal to its neighbours' orbitals. The values are those that Wang et al. use (2021, Sci. Rep. 11, 15496), but we refitted V's, Cr's and Fe's to measured enthalpies, since theirs act on other orbitals and are too strong on these. With a U the d electrons can settle in several states, so the DFT code searches for the lowest within the cell. Where its orbitals have less symmetry than the crystal, the atoms are free to follow.", "caveats": ["The reference energies of O₂, F₂, Cl₂ and each metal with a U, and most values of U, were fitted to measured formation enthalpies, which may have included this crystal's."]}, "caution": "Some of these results are doubtful; see the notes after them.", "structure": {"cell": {"a": 14.276, "b": 5.815, "c": 5.083}, "sites": [["Co", "4c", 0, 0.1577, 0.25], ["Nb", "8d", 0.1603, 0.3203, 0.7503], ["O", "8d", 0.079, 0.1213, 0.9065], ["O", "8d", 0.0969, 0.3946, 0.4272], ["O", "8d", 0.2448, 0.3728, 0.0798]], "relaxed_in": "PBE+U (U = 3.32 eV on Co)", "starting_structure": "a measured one from the Crystallography Open Database", "before_relaxation": {"space_group": "Pbcn", "cell": {"a": 14.148, "b": 5.712, "c": 5.045}, "sites": [["Co", "4c", 0, 0.1818, 0.25], ["Nb", "8d", 0.1616, 0.3242, 0.7445], ["O", "8d", 0.0753, 0.1153, 0.8884], ["O", "8d", 0.0952, 0.3966, 0.4329], ["O", "8d", 0.2477, 0.3762, 0.0693]]}}, "values": {"volume_Å3_per_atom": 11.72, "density_g_per_cm3": 5.36, "formation_energy_eV_per_atom": -2.657, "band_gap_eV": 2.78, "least_direct_gap_eV": 2.81, "magnetic_order": "ferromagnetic", "net_spin_moment_μB_per_formula_unit": 3.0, "largest_atomic_spin_moment_μB": 2.58}, "measured": ["Measured at an unlisted temperature: a = 14.148 Å, b = 5.712 Å and c = 5.045 Å (Weitzel, Zeitschrift für Kristallographie 144, 238, 1976; COD 8103680). The relaxed volume is 3.5% larger. In the measured cell, the relaxed fractional coordinates put every atom within 0.14 Å of its measured place."], "notes_on_the_results": {"notes": ["Relaxed CoNb₂O₆: space group Pbcn, 36 atoms in the primitive cell, 11.72 Å³ per atom, 5.36 g/cm³", "Neighbours: Co has 6 O (2 at 2.09, 2 at 2.13 and 2 at 2.15 Å) [CoO₆ octahedron, angles 81 to 100°]. Nb has 6 O at 1.82 to 2.32 Å [NbO₆ octahedron, uneven bonds, angles 76 to 106°]. O1 has 1 Nb at 1.82 Å and 2 Co at 2.09 and 2.13 Å. O2 has 2 Nb at 1.92 and 2.09 Å and 1 Co at 2.15 Å. O3 has 3 Nb (1 at 1.96, 1 at 2.09 and 1 at 2.32 Å). The shortest Co–Co distance is 3.13 Å, Nb–Nb 3.29 Å and Co–Nb 3.55 Å.", "Formation energy: −2.657 eV per atom, from Co's fitted energy, bcc Nb (space group Im-3m) and O₂'s fitted energy.", "Magnetism: undecided, since the lowest states are too close to rank with confidence. One has opposed spins and no net moment, and the results here are for another, which is ferromagnetic, with a net moment of 3.00 μB per formula unit (μ₀M = 0.331 T). The moments within atomic spheres, whose radii are about 0.4 of each atom's shortest bond and so grow with it, are Co 2.58, O1 0.04 μB.", "No state is clearly lower than this one, of those found from 12 collinear starts. On the structure relaxed from parallel spins, rougher runs with fewer k-points give the states these energies in meV per Co, by the share of Co–Co pairs that are opposed: none at 3.13 Å, all at 4.72 Å, all at 5.82 Å and half at 7.65 Å, −0.5; half at 3.13 Å, half at 4.72 Å, none at 5.82 Å and half at 7.65 Å, −0.1; half at 3.13 Å, half at 4.72 Å, all at 5.82 Å and half at 7.65 Å, −0.1; none at 3.13 Å, none at 4.72 Å, none at 5.82 Å and all at 7.65 Å, −0.1; parallel, 0; all at 3.13 Å, all at 4.72 Å, none at 5.82 Å and none at 7.65 Å, +1.5. With the full k-points, and relaxed only where that promised a gain, the best other state lies 0.4 meV per Co lower. That is within these runs' error, and here parallel spins are shown. The gap depends on the order: in PBE+U and on the same k-points, the other state, with opposed spins and no net moment, has a gap that is 0.10 eV wider. In the rougher runs, an opposed order at +1.5 meV per Co has a gap in PBE+U that is 0.16 eV wider than parallel spins'. The list leaves out further states, from −0.1 up.", "Occupations of the d shells' natural orbitals, out of 1 for each spin, with U = 3.32 eV on Co: Co, majority 1.00 × 3, 0.99 × 2 and minority 0.99 × 2, 0.13, 0.11, 0.04.", "These electrons may settle in several states, and this is the lowest that a search found in this cell.", "Band gap (PBE+U): 2.78 eV, indirect, from Γ to a point near k = (0, 0.2, 0). At their nearest, the two edges' k-points lie 0.22 Å⁻¹ apart. Both edges belong to the minority spin. The least direct gap within one spin is 2.81 eV, at a point near k = (0, 0.13, 0). Here k is in the reciprocal axes of the conventional cell."]}, "run_times": {"this_calculation": ["The learned potential PET-OMat, first guess at the structure, which DFT may not use (36 atoms): 11 s on 4 vCPUs (Intel Xeon).", "PBE+U single point, 13 runs (36 atoms): from 13 s (12 k-points, spin-polarised, light settings) to 43 s (24 k-points, spin-polarised) on 4 vCPUs, summing to 5.7 min.", "PBE+U single point, 10 runs (spin-polarised): from 20 s (36 atoms, 100 k-points) to 64 s (36 atoms, 96 k-points) on 16 vCPUs, summing to 6.0 min.", "PBE+U search for the lowest filling of the orbitals, 2 runs (36 atoms, 9 k-points, spin-polarised, light settings): 11 s to 5.0 min each on 4 vCPUs.", "PBE+U relaxation (36 atoms, 24 k-points, spin-polarised, 7 steps): 44 s on 16 vCPUs (AMD EPYC).", "PBE+U single point with band energies, 3 runs (36 atoms, 96 k-points, spin-polarised): from 26 s (bands at 7 k-points) to 1.8 min (bands at 49 k-points) on 16 vCPUs, summing to 3.5 min.", "Together these used 3.5 vCPU-hours."]}}